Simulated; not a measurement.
{"formula": "Sr2GaSbO6", "space_group": "I4/m", "property": "point defect", "of": {"defect": "Li on Sr's site"}, "method": {"name": "DD-RSH-CAM supercell at one k-point, with the atoms held where r²SCAN left them after a search in PBEsol, and corrected for its size", "program": "VASP 6.6.1, with our DFT code for the band gap and the permittivities, and pydefect 0.10.1 for the correction", "known_error": "Four deep acceptors' levels were 0.4 to 1.2 eV deeper than measured."}, "notes": ["Charges from +3 to −1 were calculated, in a supercell of 60 atoms whose images lie 9.6 Å apart. There, at one mean-value k-point, away from Γ, VASP relaxed 16 defect structures with PBEsol, and then, with r²SCAN, the best at each charge that the defect held. A relaxation stops, often at its first step in the second functional, once it is predicted to gain under 4 meV more in the first or 8 meV in the second, and that gain is counted. One that runs out of steps may have up to 50 meV left. The size correction (after Kumagai and Oba) uses a static permittivity of 17.3 to 17.6 by axis.", "VASP then ran DD-RSH-CAM on three of the defect's structures and on the perfect cell, with the atoms held. Those are the states that were stable in r²SCAN or might become so, and the hybrid hasn't tested any other charge. The valence-band top is the perfect cell's highest level, moved by r²SCAN's step from its k-point to the true top, and the gap of 4.6 eV is DD-RSH-CAM's by our DFT code. These values leave out spin–orbit coupling, which hardly changes the ground state's gap. DD-RSH-CAM's share of exact exchange falls from 100% at short range to 25% at long range, which is the inverse of the crystal's electronic permittivity, and is half way between at 0.3 Å.", "This Li has no valence electron left to give once the defect's charge is −1, so at +1 the further holes are on the host's atoms. Only the nearest neighbours are listed, so longer bonds may be left out.", "The remaining notes are on the crystal's structure and ground state.", "The gap in r²SCAN is typically 20 to 30% too narrow, by our tests."], "caution": "Some of these results are doubtful; see the notes after them.", "values": {"host_band_gap_eV": 4.62, "stable_charges": null, "transition_levels": [{"charges": "+1/0", "above_valence_band_eV": null, "below_conduction_band_eV": null}, {"charges": "0/-1", "above_valence_band_eV": 1.6, "below_conduction_band_eV": 3.01}]}, "structure": {"cell": {"a": 5.535, "c": 7.961}, "sites": [["Sr", "4d", 0, 0.5, 0.25], ["Ga", "2a", 0, 0, 0], ["Sb", "2b", 0, 0, 0.5], ["O", "4e", 0, 0, 0.2513], ["O", "8h", 0.2151, 0.2847, 0]], "relaxed_in": "r²SCAN", "starting_structure": "a calculated one from the Materials Project"}, "ground_state": {"method": "r²SCAN", "program": "our DFT code", "energy_above_hull_meV_per_atom": 0, "magnetic_order": "none"}, "notes_on_the_results": {"notes": ["The level (0/−1) lies 1.60 eV above the valence-band top and 3.01 eV below the conduction-band bottom.", "At a charge of −1, it has 6 O at 2.11 to 3.16 Å, where Sr had 12 O at 2.61 to 2.99 Å (of which 6 O are now 2.96 to 3.56 Å away), and lies 0.8 Å off the site. At a charge of 0, with one unpaired electron and 79% of the atoms' spin on one O, it has 6 O at 2.00 to 3.09 Å, where Sr had 12 O at 2.61 to 2.99 Å (of which 6 O are now 3.09 to 3.67 Å away), and lies 0.9 Å off the site. At a charge of +1, it has 7 O at 2.07 to 2.90 Å, where Sr had 12 O at 2.61 to 2.99 Å (of which 5 O are now 2.98 to 3.44 Å away), and lies 0.6 Å off the site, and one O atom has moved 1.4 Å off its site, and two O have formed a bond of 1.52 Å.", "At a charge of +1, DD-RSH-CAM leaves a force of 1.9 eV/Å, net of any in the perfect cell, on an atom, so that state might gain up to some tenths of an eV by relaxing. With self-interaction taken out, the study in r²SCAN traps a hole 0.79 eV from the valence-band top, at a charge of 0. Methods can differ by half an eV or more on such a carrier, even on one structure.", "These further numbers aren't settled. In r²SCAN, a state at a charge of +2 lies 0.52 eV below the two that cross at (+1/0). That study leaves it out, since it can't put a further, loosely held hole on the same footing as the trapped first one, and the hybrid hasn't tested that charge. That leaves the list of stable charges and the level (+1/0) unsettled.", "In the study in r²SCAN, the last hole at a charge of +1 is bound hardly more deeply, if at all, than one that traps itself in the perfect crystal, which gains 0.35 eV with its self-interaction avoided. So it may belong or pass to the host, and that charge may not be stable. In our tests on nine oxides of Zn, Cd or main-group metals, DD-RSH-CAM's gap was always wider than the measured one, by 0.7 eV on average. So this gap may be too wide, and levels may lie nearer one edge or both than is given.", "With two or more holes, this defect may have a lower structure than the search found, since two O atoms can then bond, and not every pair was tried. So the values that this is likeliest to change aren't given, and the others are for the structures that were found."]}, "run_times": {"this_property": ["Our DFT code, r²SCAN DFPT permittivity and Born charges with their ground state (10 atoms, 5×5×5 k-mesh, further k-points of its own for the field's response): 16 s on 4 vCPUs (AMD EPYC 9R45).", "Our DFT code, RPA@r²SCAN dielectric matrix at one q-point with its ground state (10 atoms, 4 k-points, 1,095 empty bands, 150 eV screening cutoff): 8 s on 16 vCPUs (AMD EPYC).", "Our DFT code, DD-RSH-CAM single point (10 atoms, 4×4×4 k-mesh): 34 s on 16 vCPUs (Intel Xeon).", "Our DFT code, DD-RSH-CAM's screened stand-in single point with band energies (10 atoms, 4×4×4 k-mesh, bands at 2 k-points): 34 s on 16 vCPUs (AMD EPYC).", "Our DFT code, HSE06 single point with band energies (10 atoms, 4×4×4 k-mesh, bands at 2 k-points): 12 s on 16 vCPUs (AMD EPYC).", "Our DFT code, r²SCAN single point with band energies (10 atoms, 6×6×6 k-mesh, bands at 4 k-points): 12 s on 4 vCPUs (Intel Xeon Platinum 8259CL).", "Our DFT code, r²SCAN DFPT Γ-point phonons, permittivity and Born charges with their ground state (10 atoms, 5×5×5 k-mesh, further k-points of its own for the field's response): 45 s on 4 vCPUs (AMD EPYC 9R45).", "pydefect, finite-size charge corrections, 35 runs: 2 to 4 s each on 4 vCPUs, summing to 92 s.", "Its runs, timed or not, include those on the perfect crystal, and the semilocal search for the defect's structures."]}}